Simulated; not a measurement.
{"property": "adsorption energy", "adsorbate": "MoO2Cl2", "adsorbate_name": "dichlorodioxomolybdenum", "adsorbate_formula": "Cl2MoO2", "surface": "bare IrO₂(110)", "series": ["Adsorption of MoO2Cl2 on the bare (110) faces of rutile oxides, changing the metal"], "definition": "The energy of the slab with one adsorbate, less those of the relaxed clean slab and the free adsorbate, so that a negative one means binding. It has no zero-point, thermal or spin–orbit term.", "method": "Plane-wave PAW DFT, with a dipole correction and Gaussian smearing of 0.2 eV, extrapolated to none. r²SCAN+rVV10 relaxed the slabs at a cutoff of 570 eV with a shifted 2×2 mesh, and their energies are single points with a Γ-centred 3×3 mesh. rev-vdW-DF2 and vdW-DF2 each relaxed the lowest structure and its references again, with no search of its own (so a looser form may be lower in it) and with the slab scaled to its own lattice, at 510 eV (570 for vdW-DF2). The free adsorbate is in a box, at Γ with 0.01 eV of smearing. The DFT code's cutoffs are the middle of a smooth edge, and its single points have its search for lower electronic states. The slab's runs have no spin, and that with the adsorbate was tested for a magnetic state.", "slab": "The slab was cut from the bulk crystal, with 3 trilayers. The lowest is held at the bulk's places. Its cell has 72 O and 36 Ir, and one adsorbate on one side, which is 0.83 per nm².", "search": "The learned potential PET-MAD with D3 and another learned potential proposed poses from 208 starts and 48 further moves. DFT took a few steps in 16 trials, and went on to relax 5. The search was for the whole molecule, and didn't look for its reactions, whose products may lie much lower. Starts were put in contact, so a barrier may lie between the gas and a structure here.", "known_errors": "Against 5 measured energies of small molecules on RuO₂, IrO₂ and TiN, r²SCAN+rVV10 failed our check. It missed them by 0.47 eV on average (41% of their mean), mostly binding too strongly. The other methods' errors in the energies were 31% in rev-vdW-DF2, 17% in vdW-DF2 and 36% in RPBE. None of those adsorbates had Cl or Mo. Against the RPA on its own structures, on Cu, Ru, Mo and TiN, r²SCAN+rVV10 bound molecules more strongly by 0.42 eV on average (44%, in 38 cases), and atoms and radicals by 0.45 eV (12%, in 17). rev-vdW-DF2 did so by 21% and 13%. In 70 random cases, two searches that were at least as thorough as this one differed by over 0.05 eV in five (by up to 1.2 eV, or about 50%), and in a sixth only one of them found a minimum with the molecule whole. So a lower structure is missed in a few per cent or more. In 25 cases, 1.3 to 2 times the area moved the energy by 0.02 eV on average (1%), and 0.19 at most. On ten metallic faces two more held layers moved CO's and O's energies by 0.06 eV on average (2%), and by 0.13 at most.", "notes": ["This thin slab shears by about 0.2 Å across its rows, which a thick one may not."], "adsorption_energy_eV": {"r²SCAN+rVV10": -2.92, "rev-vdW-DF2": -2.53, "vdW-DF2": -2.06}, "agreement": "The 3 functionals agree on the sign. They span 0.86 eV, or 29% of r²SCAN+rVV10's value.", "lower_product_from_another_start": {"about": "So in r²SCAN+rVV10 the whole adsorbate is at best metastable. The barrier to this wasn't calculated and may be high, and other products may lie lower.", "binding": "It is split into ClMoO2 (bonded to the surface's Ir and O) and Cl (bonded to the surface's Ir). Within the adsorbate 1 Mo–Cl bond opened.", "energy_from_the_same_zero_eV": {"r²SCAN+rVV10": -3.97, "rev-vdW-DF2": -3.42, "vdW-DF2": -3.0}}, "log10_of_the_desorption_rate_per_s": {"about": "Only an estimate, which takes the binding energy for the barrier. Its prefactor of 1e16 per second is assumed, and could be off by two or three powers of ten. Each 0.1 eV of error in the energy is about another, and r²SCAN+rVV10 mostly binds too strongly, so the true rate is probably higher, and may lie outside the range. A reaction may come first.", "150 °C": {"r²SCAN+rVV10": -19, "range_over_the_functionals": [-19, -9]}, "300 °C": {"r²SCAN+rVV10": -10, "range_over_the_functionals": [-10, -2]}}, "in_r²SCAN+rVV10": {"geometry": {"about": "A bond here is a distance within 0.4 Å of the sum of two covalent radii, or 0.3 Å with H.", "binding": "2 of its O are each bonded to 1 Ir of the surface.", "bonds_to_the_surface": {"adsorbate O (which had bonds to 1 Mo) to surface Ir (which had 5 O among its neighbours)": {"ang": [1.99, 1.99], "bond_index_ICOBI": [0.42, 0.42]}}, "height_of_its_lowest_O_over_the_outermost_O_ang": 0.76, "its_most_changed_bonds_free_and_adsorbed_ang": {"Mo–O": [[1.675, 1.739], [1.675, 1.739]], "Mo–Cl": [[2.249, 2.223], [2.249, 2.223]]}, "largest_move_in_the_slab_but_for_H_ang": {"O": 0.13}, "shortest_distance_to_its_periodic_images_ang": 8.96}, "parts_of_the_energy_eV": {"straining_the_slab": 0.22, "straining_the_adsorbate": 0.21, "joining_the_two_in_those_shapes": -3.35}, "rVV10's_term_within_the_whole_eV": -0.5, "bader_charges_e": {"net_on_the_adsorbate's_atoms": -0.19, "at_its_closest_bonds_before_and_after": {"adsorbate O (which had bonds to 1 Mo)": [-0.75, -0.85], "surface Ir (which had 5 O among its neighbours)": [1.64, 1.81]}}, "dipole_of_the_free_adsorbate_debye": 1.22, "work_function_clean_and_covered_eV": [6.08, 5.37], "d_band_centre_of_the_clean_site_from_the_fermi_level_eV": {"Ir": -1.92}, "vibrations": {"about": "Harmonic and unscaled. The slab is fixed. Modes against the surface are rough, and those under 100 cm⁻¹ aren't listed.", "free_per_cm": [1036, 1007, 458, 440, 344, 240, 207, 177, 117], "adsorbed_per_cm": [870, 837, 469, 429, 395, 384, 296, 279, 159, 128], "change_of_zero_point_energy_on_adsorption_eV": 0.03}, "structure": {"about": "In Å, from the slab's nearest atom, with z along the outward normal.", "cell_ang": [[11.395, 0.0, 0.0], [-4.374, 10.522, 0.0], [0.0, 0.0, 30.0]], "adsorbate": ["Mo 1.26 -0.96 3.02", "O 0.12 -0.16 1.98", "O 2.43 -1.71 1.98", "Cl 0.23 -2.51 4.24", "Cl 2.27 0.56 4.28"], "nearest_atoms_of_the_slab": ["Ir 0.00 0.00 0.00", "Ir 2.63 -1.76 0.00", "O 0.64 -1.89 -0.08", "O 1.99 0.13 -0.01", "O 3.28 -3.65 0.01", "O -2.00 -0.13 0.01", "O 4.62 -1.63 0.08", "O -0.65 1.89 0.08", "O -1.74 -2.62 1.21", "O 0.88 -4.36 1.21", "O 1.77 2.64 1.22", "O 4.39 0.89 1.22"]}}, "as_the_other_functionals_relaxed_it": {"rev-vdW-DF2": {"lattice_longer_by_percent": 0.6, "bond_from_its_O_to_Ir_ang": 2.0}, "vdW-DF2": {"lattice_longer_by_percent": 3.3, "bond_from_its_O_to_Ir_ang": 2.07}}, "orbital_levels_from_the_vacuum_eV": {"about": "An empty level within 1.2 eV of the vacuum is left out.", "r²SCAN+rVV10": {"free_adsorbate": {"highest_filled": -8.68, "lowest_empty": -4.51}}}, "runs_below": "They are those on the slab with its adsorbate, and any that ran out of memory. The references' had like inputs, and are left out with their warnings. The first steps were stopped after six on purpose, which the DFT code can call a failure.", "run_times": ["relaxations with a learned potential, and not DFT (113 atoms): 27 s on one shared H100.", "search for poses with the learned potential PET-MAD-S 1.6.0 and D3 (113 atoms): 932 s on 16 vCPUs (AMD EPYC).", "r²SCAN+rVV10 first steps from several poses in the DFT code, 5 runs (113 atoms): 675 to 2,391 s each on 8 vCPUs (Intel Xeon).", "r²SCAN+rVV10 relaxation, 4 runs (113 atoms): 314 to 614 s each on 8 vCPUs (AMD EPYC, Intel Xeon).", "r²SCAN+rVV10 forces at displaced structures, for vibrations, in the DFT code (113 atoms): 2,549 s on 8 vCPUs (AMD EPYC).", "r²SCAN+rVV10 single point (113 atoms): 1,276 s on 32 vCPUs (AMD EPYC).", "r²SCAN+rVV10 single point (113 atoms): 980 s on 16 vCPUs (Intel Xeon).", "rev-vdW-DF2 relaxation, 2 runs (113 atoms): 331 to 951 s each on 8 vCPUs (Intel Xeon).", "rev-vdW-DF2 single point, 2 runs (113 atoms): 64 to 102 s each on 16 vCPUs (AMD EPYC, Intel Xeon).", "vdW-DF2 relaxation, 2 runs (113 atoms): 396 to 435 s each on 8 vCPUs (AMD EPYC, Intel Xeon).", "vdW-DF2 single point, 2 runs (113 atoms): 113 to 140 s each on 16 vCPUs (AMD EPYC, Intel Xeon)."]}